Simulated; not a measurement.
{"material": "amorphous Si₈₉Zn₁₁ oxide", "family": "silicate glasses and oxynitrides", "design": {"base": "Si", "second": "Zn", "second_percent": 11, "third": null, "third_percent": 0, "fourth": null, "fourth_percent": 0, "nitrogen": 0}, "nominal_atomic_percent": {"O": 65.4, "Si": 30.8, "Zn": 3.81}, "method": "One cell of this glass, which learned potentials quenched from the melt and DFT then relaxed. One cell's values scatter about the glass's. Springs kept the hot anions from pairing. So fast a quench leaves more disorder than a real glass has, and the composition may really crystallise or unmix. VASP then calculated the cells in r²SCAN+rVV10 at one k-point, without spin. A cell counts as relaxed if no force is over 0.15 eV/Å. A learned potential proposes how the ions follow a strain or a field, and directions in which it slides are pinned. That can leave one cell's modulus a fifth too high. The moduli are Voigt's averages, an upper bound. Neighbours are counted within 1.32 times the cation's usual distance to its three nearest anions, and their means are over the cations. The mean bond length averages each kind of bond's median. The formation energy is from the elements' crystals and molecules, whose runs had their own cutoff and k-meshes, with no correction. The electrons' responses are plain r²SCAN's. The spectrum is of independent electrons on a finer mesh, with the empty bands raised by HSE06's shift. Tauc's line is fitted where α is 30,000 to 200,000 per cm, and no gap is given where it ends well below the cells' lowest transitions. The index is at 633 nm, from ε∞ in a finite field, with that spectrum's dispersion.", "check_against_measurements": {"summary": "Against measurements on dense films and bulk glasses of oxides and oxynitrides, this method's mean error, and its root-mean-square error in a change, were: density 1% low and 5% (45 cases); Young's modulus 18% low and 21% (29 cases); index 1% high and 3% (34 cases); dielectric constant κ 3% low and 37% (76 cases); Tauc gap 13% low and 23% (31 cases, and 1 with no value). Over amorphous materials of all sorts, they were 1% high and 2% for 50 bond lengths, and 1% high and 13% for 53 coordination numbers. No formation energy or thermal conductivity was compared.", "properties": {"density": {"bar": "met", "least_change_taken_as_resolved": "12%"}, "Young's modulus": {"bar": "missed, with an error in a change of 21% (23% among films), against a bar of 11% and 64% for predicting no change", "least_change_taken_as_resolved": "26%"}, "refractive index": {"bar": "missed, with an error in a change of 4.1% among films, against a bar of 3.5% and 19% for predicting no change", "least_change_taken_as_resolved": "7%"}, "dielectric constant κ": {"bar": "missed, with an error in a change of 37% (45% among films), against a bar of 15% and 90% for predicting no change", "least_change_taken_as_resolved": "57%"}, "Tauc gap": {"bar": "missed, with an error in a change of 23%, against a bar of 9% and 39% for predicting no change", "least_change_taken_as_resolved": "26%"}, "mean bond length": {"bar": "missed, with an error in a change of 2.7% among films, against a bar of 2% and 22% for predicting no change", "least_change_taken_as_resolved": "4%"}, "mean coordination number": {"bar": "missed, with an error in a change of 13% (15% among films), against a bar of 10% and 69% for predicting no change", "least_change_taken_as_resolved": "17%"}}}, "atoms_in_the_cell": {"O": 66, "Si": 31, "Zn": 4}, "density_g_per_cm3": 2.431, "youngs_modulus_gpa": 51.107, "mean_coordination": 3.886, "mean_bond_length_angstrom": 1.642, "formation_energy_ev_per_atom": -2.843, "static_dielectric_constant": 4.242, "refractive_index": 1.493, "tauc_gap_ev": 5.373, "bulk_modulus_gpa": 32.465, "shear_modulus_gpa": 20.647, "electronic_dielectric_constant": 2.203, "hse06_gap_between_levels_at_gamma_ev": 4.746, "failures": [], "structure_from_the_learned_potential": {"cubic_cell_side_angstrom": 11.449, "positions_angstrom": {"O": [[5.556, 6.039, 3.213], [6.64, 4.012, 2.001], [0.104, 11.339, 7.36], [10.44, 9.252, 8.716], [8.461, 4.356, 9.091], [10.224, 5.172, 4.402], [10.648, 5.15, 7.75], [5.192, 7.94, 4.855], [4.076, 5.203, 11.122], [3.272, 7.495, 3.102], [4.271, 2.351, 8.06], [10.628, 2.928, 9.343], [8.202, 0.314, 6.504], [10.671, 5.272, 1.72], [5.905, 8.924, 9.592], [3.061, 2.949, 0.582], [0.743, 8.328, 2.673], [8.044, 10.335, 9.074], [2.65, 9.988, 2.693], [2.498, 3.715, 9.557], [6.4, 4.017, 10.752], [9.235, 3.385, 2.721], [1.025, 2.348, 2.719], [3.9, 9.014, 6.842], [3.532, 0.296, 1.005], [8.701, 9.185, 6.775], [2.763, 4.214, 6.994], [3.57, 5.831, 5.031], [8.238, 5.853, 2.726], [2.706, 3.395, 4.483], [8.17, 7.74, 8.914], [9.93, 2.533, 6.581], [1.024, 1.464, 5.221], [5.299, 1.168, 6.026], [0.169, 7.224, 0.343], [5.406, 1.858, 1.312], [9.697, 8.159, 1.971], [2.0, 8.861, 4.99], [6.073, 7.576, 7.334], [5.956, 6.304, 9.6], [6.253, 9.946, 6.087], [8.095, 10.134, 4.34], [0.968, 10.554, 9.793], [5.04, 3.864, 5.748], [1.379, 9.083, 7.588], [8.546, 2.416, 10.862], [7.652, 1.439, 2.193], [5.633, 11.387, 8.776], [7.419, 2.796, 5.918], [5.848, 2.328, 3.843], [10.29, 0.955, 2.202], [10.374, 0.505, 10.587], [5.131, 10.917, 2.949], [11.023, 2.693, 0.448], [1.455, 4.977, 0.204], [3.08, 0.967, 3.577], [11.187, 9.753, 0.554], [6.739, 2.271, 8.931], [4.524, 1.559, 10.374], [6.34, 6.226, 0.751], [6.65, 10.863, 11.247], [2.474, 11.125, 6.35], [0.971, 0.527, 0.72], [9.037, 1.355, 4.409], [10.532, 5.272, 10.453], [1.741, 1.897, 7.741]], "Si": [[3.504, 4.312, 5.565], [7.559, 3.287, 9.886], [7.901, 10.293, 5.925], [8.712, 1.783, 5.946], [2.421, 9.501, 6.425], [11.402, 5.616, 0.312], [1.293, 0.779, 6.676], [8.873, 9.121, 8.402], [6.54, 7.61, 8.898], [10.136, 2.117, 10.634], [2.141, 8.627, 3.384], [4.061, 1.704, 0.413], [0.341, 10.062, 8.37], [0.157, 11.019, 11.122], [3.562, 11.269, 2.543], [9.644, 4.963, 2.946], [5.672, 5.447, 10.93], [6.403, 2.516, 2.375], [4.398, 6.792, 4.03], [6.739, 5.604, 2.198], [2.81, 3.046, 8.124], [11.174, 8.363, 1.385], [6.549, 10.42, 9.736], [2.752, 4.249, 11.067], [9.117, 1.808, 2.906], [0.163, 1.664, 1.545], [5.351, 8.576, 6.321], [1.943, 2.054, 4.02], [5.312, 1.51, 8.964], [10.119, 4.484, 9.072], [5.899, 2.535, 5.471]], "Zn": [[5.373, 11.303, 4.79], [8.95, 9.066, 3.245], [10.265, 4.364, 6.093], [6.373, 11.328, 1.499]]}}, "structure_relaxed_by_dft": {"cubic_cell_side_angstrom": 11.433, "positions_angstrom": {"O": [[5.545, 6.039, 3.201], [6.617, 4.006, 1.989], [0.08, 11.312, 7.347], [10.433, 9.226, 8.733], [8.449, 4.344, 9.058], [10.213, 5.166, 4.395], [10.652, 5.153, 7.739], [5.177, 7.96, 4.83], [4.069, 5.173, 11.122], [3.252, 7.48, 3.085], [4.242, 2.336, 8.049], [10.622, 2.928, 9.326], [8.206, 0.321, 6.51], [10.655, 5.273, 1.719], [5.9, 8.895, 9.573], [3.036, 2.921, 0.583], [0.711, 8.311, 2.684], [8.032, 10.304, 9.051], [2.625, 9.978, 2.708], [2.479, 3.699, 9.554], [6.391, 4.0, 10.727], [9.216, 3.381, 2.714], [1.019, 2.374, 2.72], [3.902, 9.021, 6.831], [3.537, 0.267, 0.993], [8.721, 9.17, 6.764], [2.749, 4.213, 6.991], [3.579, 5.837, 5.037], [8.224, 5.844, 2.724], [2.719, 3.397, 4.481], [8.16, 7.702, 8.89], [9.949, 2.533, 6.574], [1.014, 1.474, 5.21], [5.311, 1.163, 6.032], [0.165, 7.224, 0.331], [5.38, 1.851, 1.332], [9.657, 8.168, 1.931], [1.99, 8.835, 4.991], [6.061, 7.547, 7.308], [5.929, 6.276, 9.573], [6.266, 9.93, 6.097], [8.084, 10.133, 4.339], [0.986, 10.561, 9.776], [5.041, 3.862, 5.762], [1.38, 9.064, 7.59], [8.527, 2.409, 10.832], [7.643, 1.429, 2.19], [5.615, 11.354, 8.755], [7.429, 2.803, 5.918], [5.854, 2.332, 3.85], [10.286, 0.953, 2.203], [10.365, 0.508, 10.577], [5.119, 10.894, 2.959], [10.995, 2.704, 0.45], [1.447, 4.97, 0.211], [3.072, 0.981, 3.555], [11.199, 9.758, 0.562], [6.726, 2.262, 8.885], [4.544, 1.562, 10.362], [6.337, 6.214, 0.737], [6.648, 10.856, 11.225], [2.447, 11.112, 6.338], [0.992, 0.558, 0.712], [9.032, 1.353, 4.408], [10.498, 5.262, 10.446], [1.713, 1.892, 7.737]], "Si": [[3.507, 4.318, 5.569], [7.543, 3.274, 9.849], [7.909, 10.283, 5.932], [8.718, 1.786, 5.948], [2.414, 9.486, 6.421], [11.382, 5.614, 0.309], [1.265, 0.78, 6.664], [8.87, 9.087, 8.394], [6.527, 7.578, 8.873], [10.119, 2.119, 10.615], [2.12, 8.608, 3.384], [4.052, 1.687, 0.41], [0.342, 10.044, 8.366], [0.177, 11.02, 11.108], [3.55, 11.247, 2.541], [9.629, 4.959, 2.94], [5.66, 5.427, 10.909], [6.395, 2.51, 2.376], [4.388, 6.796, 4.019], [6.725, 5.595, 2.19], [2.786, 3.041, 8.116], [11.153, 8.361, 1.375], [6.537, 10.395, 9.717], [2.739, 4.23, 11.063], [9.106, 1.802, 2.903], [0.167, 1.68, 1.544], [5.348, 8.568, 6.309], [1.943, 2.065, 4.015], [5.3, 1.497, 8.932], [10.106, 4.482, 9.055], [5.904, 2.536, 5.479]], "Zn": [[5.394, 11.278, 4.79], [8.949, 9.06, 3.249], [10.27, 4.372, 6.081], [6.342, 11.302, 1.492]]}}, "run_times": ["melt and quench on the learned potential PET-MAD-S 1.6 (with VASP's single points, to correct its pressure), 6 runs (99 to 101 atoms): 4,274 to 8,069 s each on 4 vCPUs (AMD EPYC, Intel Xeon).", "r²SCAN+rVV10 relaxation in VASP, 6 runs (99 to 101 atoms): 406 to 1,945 s each on 16 vCPUs (AMD EPYC, Intel Xeon).", "r²SCAN response to a field in VASP, 3 runs (99 to 101 atoms): 728 to 1,849 s each on 16 vCPUs (AMD EPYC, Intel Xeon).", "r²SCAN+rVV10 force constants in VASP, 3 runs (99 to 101 atoms): 1,270 to 1,451 s each on 16 vCPUs (AMD EPYC, Intel Xeon).", "r²SCAN+rVV10 elastic constants in VASP, 5 runs (99 to 101 atoms): 1,558 to 3,225 s each on 16 vCPUs (AMD EPYC, Intel Xeon).", "HSE06 levels in VASP, 3 runs (99 to 101 atoms): 176 to 224 s each on 16 vCPUs (AMD EPYC).", "r²SCAN optical spectrum in VASP, 3 runs (99 to 101 atoms): 376 to 654 s each on 16 vCPUs (AMD EPYC, Intel Xeon).", "r²SCAN response to a field in VASP (again, by damped steps, as the Born charges had missed their sum rule) (101 atoms): 3,286 s on 16 vCPUs (AMD EPYC)."]}